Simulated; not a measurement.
{"formula": "SrIrPdGaSn", "space_group": "P4/nmm", "property": "relaxed structure and formation energy", "method": {"name": "r²SCAN", "program": "our DFT code", "known_error": "On alloys and other crystals with few anions or none in our tests, it missed measured formation enthalpies by 0.05 eV per atom and volumes by 1.5% on average. Its competing phases and elements may have used any of our builds. Put on one zero, their energies agreed within 0.13 meV per atom in nine of ten, but about one magnetic run in fifty ended in another state."}, "notes": ["A learned potential took the relaxation's first steps, and DFT finished it. No distortion of lower symmetry was looked for, except any that an order of spins or orbitals brings, so the crystal may be unstable against one.", "The values with spin–orbit coupling rest on a further run, with no atom moved. All the others leave it out. In our tests on six compounds, our DFT code and VASP differed by 0.01 eV per atom on average in the coupling's effect on the formation energy.", "The hull is built from a list of measured and predicted phases of these elements, in the same method. Most of those were relaxed by a learned potential and then loosely by DFT, which in a few left the potential's cell as it was.", "In our tests the cohesive energies of 22 transition metals missed by 0.4 eV per atom on average, and a compound carries its elements' errors in proportion.", "The states at the Fermi level are averaged over about 0.1 eV.", "Our list of phases has no other structure of this formula, so none was compared.", "r²SCAN puts grey tin, the reference for Sn, about 0.1 eV per atom too far below white tin, the metal (against the real difference in Mehl et al., arXiv:2010.07168). So a metal's formation energy can be about 0.1 eV too high for each Sn atom, as our fit to measured intermetallics also finds, with a wide scatter. That changes its energy above the hull only where elemental Sn is a competing phase."], "values": {"formation_energy_eV_per_atom": -0.663, "energy_above_hull_meV_per_atom": 47, "cohesive_energy_eV_per_atom": 4.49, "band_gap_eV": 0.0, "states_at_fermi_level_per_eV_per_atom": 0.53, "unenhanced_sommerfeld_coefficient_mJ_per_K2_per_mol_of_atoms": 1.25, "density_g_per_cm3": 8.99, "volume_Å3_per_atom": 21.24, "magnetic_order": "none", "formation_energy_with_spin_orbit_eV_per_atom": -0.649, "band_gap_with_spin_orbit_eV": 0.0, "states_at_fermi_level_with_spin_orbit_per_eV_per_atom": 0.53, "dimensions_of_bonding": 3, "is_polar": false, "nearest_neighbours_Å": {"Ir–Ga": 2.52, "Ir–Sn": 2.63, "Pd–Sn": 2.67, "Sr–Ga": 3.36}, "neighbours": {"Sr": "4 Ga at 3.36 Å, 4 Sn at 3.46 Å, 4 Pd at 3.49 Å and 5 Ir (4 at 3.51 and 1 at 3.54 Å) [1 more Sn at 4.03 Å]", "Ir": "4 Ga at 2.52 Å, 1 Sn at 2.63 Å and 5 Sr (4 at 3.51 and 1 at 3.54 Å)", "Pd": "4 Sn at 2.67 Å, 4 Pd at 3.23 Å and 4 Sr at 3.49 Å", "Ga": "4 Ir at 2.52 Å, 4 Ga at 3.23 Å and 4 Sr at 3.36 Å", "Sn": "1 Ir at 2.63 Å, 4 Pd at 2.67 Å and 4 Sr at 3.46 Å [1 more Sr at 4.03 Å]"}, "shortest_distances_of_other_pairs_Å": {"Ir–Ir": 3.88}, "lowest_mixture_of_other_formulas": [{"formula": "SrIr2Ga2", "space_group": "Fddd", "share_of_atoms": 0.5, "formation_energy_eV_per_atom": -0.674, "structure_is_by_analogy": true}, {"formula": "SrPd2Sn2", "space_group": "P2_1/m", "share_of_atoms": 0.5, "formation_energy_eV_per_atom": -0.747, "structure_is_from": "OQMD"}], "energy_above_that_mixture_meV_per_atom": 47}, "structure": {"origin_choice": 2, "cell": {"a": 4.565, "c": 10.191}, "sites": [["Sr", "2c", 0.25, 0.25, 0.2585], ["Ir", "2c", 0.25, 0.25, 0.6055], ["Pd", "2a", 0.75, 0.25, 0], ["Ga", "2b", 0.75, 0.25, 0.5], ["Sn", "2c", 0.25, 0.25, 0.8634]], "relaxed_in": "r²SCAN", "before_relaxation": {"source": "a calculated one from the Open Quantum Materials Database", "space_group": "P4/nmm", "origin_choice": 2, "cell": {"a": 4.587, "c": 10.345}, "sites": [["Sr", "2c", 0.25, 0.25, 0.2589], ["Ir", "2c", 0.25, 0.25, 0.6078], ["Pd", "2a", 0.75, 0.25, 0], ["Ga", "2b", 0.75, 0.25, 0.5], ["Sn", "2c", 0.25, 0.25, 0.8639]]}}, "notes_on_the_results": {"notes": ["The formation energy is relative to fcc Sr (ferromagnetic in r²SCAN, unlike the real metal; the moments lower that metal by about 8 meV per Sr atom), fcc Ir, fcc Pd (ferromagnetic in r²SCAN, unlike the real metal; the moments lower that metal by about 10 meV per Pd atom), α-Ga and grey Sn.", "No lower state came from starting with parallel or opposed spins."]}, "run_times": {"relaxation_and_ground_state": ["The learned potential PET-MAD, first guess at the structure, which DFT may not use (10 atoms): 14 s on 4 vCPUs (AMD EPYC).", "Our DFT code, r²SCAN single point, 9 runs: from 12 s (10 atoms, 144 k-points, light settings) to 45 s (20 atoms, 72 k-points, spin-polarised, light settings) on 4 vCPUs (AMD EPYC), summing to 3.5 min.", "Our DFT code, r²SCAN single point, 2 runs (20 atoms, 72 k-points, spin-polarised, light settings): 19 to 22 s each on 16 vCPUs (AMD EPYC).", "Our DFT code, r²SCAN relaxation (10 atoms, 192 k-points, 7 steps): 13 s on 16 vCPUs (AMD EPYC).", "Our DFT code, r²SCAN single point with band energies (10 atoms, 216 k-points, bands at 121 k-points): 13 s on 16 vCPUs (AMD EPYC).", "Our DFT code, r²SCAN single point with density of states (10 atoms, 147 k-points, 1,176-point k-mesh for the density of states): 10 s on 16 vCPUs (AMD EPYC).", "Our DFT code, r²SCAN+SOC single point with density of states (10 atoms, 147 k-points, 1,176-point k-mesh for the density of states): 36 s on 16 vCPUs (AMD EPYC).", "Together these used 45 vCPU-minutes."]}}